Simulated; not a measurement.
{"formula": "C16H20FeLiN", "space_group": "P-1", "property": "electric field gradients and quadrupole couplings", "method": {"name": "r²SCAN+rVV10", "program": "dft", "known_error": "In our tests on 74 crystals, 83 quadrupole couplings of various elements lay typically 10% from the measured ones, and within 25% four times in five, though small ones can be far off."}, "notes": ["The gradients are for atoms at rest. Vzz is the tensor's principal value of largest size. A coupling is the size of eQVzz/h, for the isotope's tabulated quadrupole moment Q (Stone, IAEA, INDC(NDS)-0833, 2021). A site's number counts its element's sites in the structure's order.", "Our tests had no ²H, and no ¹⁴N in a molecule. Where water or a CH₃, NH₃ or NH₄ group turns, a measured coupling is an average, and can be far smaller.", "The remaining notes are on the crystal's structure and ground state.", "In a crystal of molecules, the gap in r²SCAN+rVV10 was typically 35 to 45% narrower than by G₀W₀ in our tests."], "caution": "Some of these results are doubtful; see the notes after them.", "structure": {"cell": {"a": 7.375, "b": 9.183, "c": 10.287, "alpha": 107.33, "beta": 98.28, "gamma": 101.74}, "sites": [["Li", "2i", 0.0702, 0.1074, 0.4654], ["Fe", "2i", 0.2583, 0.3096, 0.7309], ["C", "2i", 0.0001, 0.1361, 0.6598], ["C", "2i", 0.0266, 0.7075, 0.2903], ["C", "2i", 0.0742, 0.3751, 0.8513], ["C", "2i", 0.0867, 0.6909, 0.6873], ["C", "2i", 0.1055, 0.1537, 0.2041], ["C", "2i", 0.1241, 0.1259, 0.778], ["C", "2i", 0.1662, 0.2694, 0.895], ["C", "2i", 0.1977, 0.9824, 0.7729], ["C", "2i", 0.3574, 0.966, 0.6922], ["C", "2i", 0.3789, 0.8564, 0.1008], ["C", "2i", 0.385, 0.4081, 0.6014], ["C", "2i", 0.41, 0.253, 0.5824], ["C", "2i", 0.4613, 0.5942, 0.1872], ["C", "2i", 0.4647, 0.8938, 0.255], ["C", "2i", 0.465, 0.5023, 0.7441], ["C", "2i", 0.4988, 0.7503, 0.2856], ["N", "2i", 0.033, 0.8396, 0.7068], ["H", "2i", 0.0422, 0.4057, 0.3471], ["H", "2i", 0.0448, 0.1567, 0.1009], ["H", "2i", 0.0818, 0.495, 0.9135], ["H", "2i", 0.1111, 0.6572, 0.3513], ["H", "2i", 0.1502, 0.0451, 0.1894], ["H", "2i", 0.1674, 0.6877, 0.7847], ["H", "2i", 0.1698, 0.6695, 0.6075], ["H", "2i", 0.2288, 0.2552, 0.2533], ["H", "2i", 0.2574, 0.2961, 0.9959], ["H", "2i", 0.2518, 0.9878, 0.8804], ["H", "2i", 0.2356, 0.7783, 0.0711], ["H", "2i", 0.298, 0.9422, 0.5814], ["H", "2i", 0.3208, 0.4475, 0.5214], ["H", "2i", 0.3709, 0.9652, 0.08], ["H", "2i", 0.3592, 0.9318, 0.3133], ["H", "2i", 0.3723, 0.1547, 0.4847], ["H", "2i", 0.405, 0.8624, 0.6985], ["H", "2i", 0.3976, 0.5581, 0.0775], ["H", "2i", 0.4646, 0.7997, 0.0335], ["H", "2i", 0.4659, 0.6244, 0.7923]], "relaxed_in": "r²SCAN+rVV10", "starting_structure": "a measured one from the Crystallography Open Database"}, "values": {"sites": {"Li": {"Vzz_1e21_V_per_m2": 0.32, "asymmetry": 0.45, "isotope": "7Li", "quadrupole_coupling_size_MHz": 0.306, "highest_NQR_line_MHz": 0.158}, "Fe": {"Vzz_1e21_V_per_m2": 11.1, "asymmetry": 0.25}, "C1": {"Vzz_1e21_V_per_m2": -4.83, "asymmetry": 0.82}, "C2": {"Vzz_1e21_V_per_m2": 2.09, "asymmetry": 0.46}, "C3": {"Vzz_1e21_V_per_m2": 1.79, "asymmetry": 0.23}, "C4": {"Vzz_1e21_V_per_m2": 2.34, "asymmetry": 0.15}, "C5": {"Vzz_1e21_V_per_m2": 2.47, "asymmetry": 0.23}, "C6": {"Vzz_1e21_V_per_m2": 1.57, "asymmetry": 0.63}, "C7": {"Vzz_1e21_V_per_m2": 1.8, "asymmetry": 0.02}, "C8": {"Vzz_1e21_V_per_m2": 2.32, "asymmetry": 0.14}, "C9": {"Vzz_1e21_V_per_m2": 0.68, "asymmetry": 0.86}, "C10": {"Vzz_1e21_V_per_m2": 0.48, "asymmetry": 0.68}, "C11": {"Vzz_1e21_V_per_m2": 1.61, "asymmetry": 0.26}, "C12": {"Vzz_1e21_V_per_m2": 1.2, "asymmetry": 0.04}, "C13": {"Vzz_1e21_V_per_m2": 1.73, "asymmetry": 0.31}, "C14": {"Vzz_1e21_V_per_m2": -0.73, "asymmetry": 0.45}, "C15": {"Vzz_1e21_V_per_m2": 1.55, "asymmetry": 0.13}, "C16": {"Vzz_1e21_V_per_m2": 1.62, "asymmetry": 0.23}, "N": {"Vzz_1e21_V_per_m2": -10.4, "asymmetry": 0.02, "Vzz_axis": "at 71° to its shortest bond (to C)", "isotope": "14N", "quadrupole_coupling_size_MHz": 5.13, "highest_NQR_line_MHz": 3.88}, "H1": {"Vzz_1e21_V_per_m2": 2.8, "asymmetry": 0.06, "isotope": "2H", "quadrupole_coupling_size_MHz": 0.193, "highest_NQR_line_MHz": 0.148}, "H2": {"Vzz_1e21_V_per_m2": 2.6, "asymmetry": 0.07, "isotope": "2H", "quadrupole_coupling_size_MHz": 0.179, "highest_NQR_line_MHz": 0.138}, "H3": {"Vzz_1e21_V_per_m2": 2.98, "asymmetry": 0.06, "isotope": "2H", "quadrupole_coupling_size_MHz": 0.206, "highest_NQR_line_MHz": 0.157}, "H4": {"Vzz_1e21_V_per_m2": 2.98, "asymmetry": 0.06, "isotope": "2H", "quadrupole_coupling_size_MHz": 0.206, "highest_NQR_line_MHz": 0.158}, "H5": {"Vzz_1e21_V_per_m2": 2.77, "asymmetry": 0.06, "isotope": "2H", "quadrupole_coupling_size_MHz": 0.191, "highest_NQR_line_MHz": 0.146}, "H6": {"Vzz_1e21_V_per_m2": 2.63, "asymmetry": 0.05, "isotope": "2H", "quadrupole_coupling_size_MHz": 0.182, "highest_NQR_line_MHz": 0.139}, "H7": {"Vzz_1e21_V_per_m2": 2.81, "asymmetry": 0.05, "isotope": "2H", "quadrupole_coupling_size_MHz": 0.195, "highest_NQR_line_MHz": 0.148}, "H8": {"Vzz_1e21_V_per_m2": 2.74, "asymmetry": 0.07, "isotope": "2H", "quadrupole_coupling_size_MHz": 0.189, "highest_NQR_line_MHz": 0.145}, "H9": {"Vzz_1e21_V_per_m2": 2.99, "asymmetry": 0.05, "isotope": "2H", "quadrupole_coupling_size_MHz": 0.207, "highest_NQR_line_MHz": 0.158}, "H10": {"Vzz_1e21_V_per_m2": 2.56, "asymmetry": 0.04, "isotope": "2H", "quadrupole_coupling_size_MHz": 0.177, "highest_NQR_line_MHz": 0.134}, "H11": {"Vzz_1e21_V_per_m2": 2.77, "asymmetry": 0.01, "isotope": "2H", "quadrupole_coupling_size_MHz": 0.191, "highest_NQR_line_MHz": 0.144}, "H12": {"Vzz_1e21_V_per_m2": 2.61, "asymmetry": 0.04, "isotope": "2H", "quadrupole_coupling_size_MHz": 0.18, "highest_NQR_line_MHz": 0.137}, "H13": {"Vzz_1e21_V_per_m2": 3.0, "asymmetry": 0.07, "isotope": "2H", "quadrupole_coupling_size_MHz": 0.207, "highest_NQR_line_MHz": 0.159}, "H14": {"Vzz_1e21_V_per_m2": 2.81, "asymmetry": 0.03, "isotope": "2H", "quadrupole_coupling_size_MHz": 0.194, "highest_NQR_line_MHz": 0.147}, "H15": {"Vzz_1e21_V_per_m2": 2.6, "asymmetry": 0.01, "isotope": "2H", "quadrupole_coupling_size_MHz": 0.179, "highest_NQR_line_MHz": 0.135}, "H16": {"Vzz_1e21_V_per_m2": 2.9, "asymmetry": 0.05, "isotope": "2H", "quadrupole_coupling_size_MHz": 0.2, "highest_NQR_line_MHz": 0.153}, "H17": {"Vzz_1e21_V_per_m2": 2.73, "asymmetry": 0.04, "isotope": "2H", "quadrupole_coupling_size_MHz": 0.189, "highest_NQR_line_MHz": 0.143}, "H18": {"Vzz_1e21_V_per_m2": 2.95, "asymmetry": 0.07, "isotope": "2H", "quadrupole_coupling_size_MHz": 0.204, "highest_NQR_line_MHz": 0.156}, "H19": {"Vzz_1e21_V_per_m2": 2.82, "asymmetry": 0.02, "isotope": "2H", "quadrupole_coupling_size_MHz": 0.195, "highest_NQR_line_MHz": 0.147}, "H20": {"Vzz_1e21_V_per_m2": 3.01, "asymmetry": 0.07, "isotope": "2H", "quadrupole_coupling_size_MHz": 0.208, "highest_NQR_line_MHz": 0.159}}}, "ground_state": {"method": "r²SCAN+rVV10", "program": "dft", "energy_above_hull_meV_per_atom": 172, "magnetic_order": "none"}, "notes_on_the_results": {"notes": ["By Löwdin's projections, N's p orbital along the axis of Vzz holds 1.68 electrons, and the two across it 1.14 each on average. These counts move charge from anions to cations, so they compare only between sites with like neighbours, and to about 0.03 electron. In our tests such counts followed large changes of a gradient, but not always those of about 10%.", "Where the asymmetry is near 1, Vzz's sign and axis say little.", "The remaining notes are on the crystal's structure and ground state.", "Its volume ends 5% smaller than in the measured structure from which it began. The calculation leaves out thermal and zero-point expansion."]}, "run_times": {"this_property": ["r²SCAN+rVV10 single point with electric field gradients (78 atoms, 80 k-points): 52 s on 16 vCPUs (Intel Xeon).", "r²SCAN+rVV10 single point (78 atoms, 80 k-points): 50 s on 16 vCPUs (AMD EPYC).", "Together these used 27 vCPU-minutes."]}}